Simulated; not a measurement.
{"formula": "SiSeS", "space_group": "P2_1/c", "property": "point defect", "of": {"defect": "N on Se's site"}, "method": {"name": "HSE06 supercell at one k-point, with the atoms held where r²SCAN+rVV10 left them after a search in PBEsol, and corrected for its size", "program": "VASP 6.6.1, with our DFT code for the band gap and the permittivities, and pydefect 0.10.1 for the correction", "known_error": "Only two deep acceptors' levels were checked, which were 0.06 and 0.13 eV deeper than measured; it binds localised holes less deeply than our study in r²SCAN, by up to 2 eV in the widest gaps."}, "notes": ["Charges from +1 to −1 were calculated, in a supercell of 48 atoms whose images lie 10.8 Å apart. There, at one mean-value k-point, away from Γ, VASP relaxed seven defect structures with PBEsol, and then, with r²SCAN+rVV10, the best at each charge that the defect held. A relaxation stops, often at its first step in the second functional, once it is predicted to gain under 4 meV more in the first or 8 meV in the second, and that gain is counted. One that runs out of steps may have up to 50 meV left. The size correction (after Kumagai and Oba) uses a static permittivity of 4.3 to 7.4 by axis.", "Only the nearest neighbours are listed, so longer bonds may be left out.", "The remaining notes are on the crystal's structure and ground state.", "The gap in r²SCAN+rVV10 is typically 20 to 30% too narrow, by our tests."], "caution": "Some of these results are doubtful; see the notes after them.", "structure": {"cell": {"a": 6.657, "b": 7.685, "c": 6.173, "beta": 108.12}, "sites": [["Si", "4e", 0.1267, 0.1316, 0.1242], ["Se", "4e", 0.2684, 0.129, 0.5122], ["S", "4e", 0.2099, 0.6148, 0.5143]], "relaxed_in": "r²SCAN+rVV10", "starting_structure": "a calculated one, made by putting other elements into a structure from the Materials Project or the Crystallography Open Database and relaxing it with the learned potential PET-OMat"}, "values": {"host_band_gap_eV": 3.69, "stable_charges": [0, -1], "further_charges_may_be_stable": true, "transition_levels": [{"charges": "0/-1", "above_valence_band_eV": 0.8, "below_conduction_band_eV": 2.89}]}, "ground_state": {"method": "r²SCAN+rVV10", "program": "our DFT code", "energy_above_hull_meV_per_atom": 5, "magnetic_order": "none"}, "notes_on_the_results": {"notes": ["VASP then ran HSE06 on three of the defect's structures and on the perfect cell, with the atoms held. Those are the states that were stable in r²SCAN or might become so, and the hybrid hasn't tested any other charge. The valence-band top is the perfect cell's highest level, moved by r²SCAN's step from its k-point to the true top, and the gap of 3.7 eV is HSE06's by our DFT code.", "As the Fermi level rises through the gap, the defect's charge goes from 0 to −1. (0/−1) lies 0.80 eV above the valence-band top and 2.89 eV below the conduction-band bottom. No positive state was found to be stable in the gap (but no starting structure put a second hole into the first one's distortion).", "Counting from the valence-band top, the study from r²SCAN+rVV10's energies, in the same gap, has (0/−1) at 1.09 eV. That study's energy at a charge of 0 isn't plain r²SCAN's, whose self-interaction tends to spread a carrier. The trapped hole's energy is taken from its orbital, as calculated in the same structure without that carrier.", "At a charge of −1, it has 2 Si at 1.64 Å, where Se had 2 Si at 2.28 Å, and lies 0.7 Å off the site. At a charge of 0, with one unpaired electron and 67% of the atoms' spin on one N, it has 2 Si at 1.70 Å, where Se had 2 Si at 2.28 Å, and lies 0.9 Å off the site.", "With self-interaction taken out, the study in r²SCAN traps a hole 1.09 eV from the valence-band top, at a charge of 0. Methods can differ by half an eV or more on such a carrier, even on one structure.", "HSE06 often makes so wide a gap too narrow, by a few tenths of an eV or, in the widest, by over 2 eV, so levels may lie further from one edge or both than is given, and one just inside the true gap may be missed."]}, "run_times": {"this_property": ["Our DFT code, r²SCAN single point, 2 runs (12 atoms): 4 s (36 k-points) and 11 s (144 k-points) on 4 vCPUs (AMD EPYC).", "Our DFT code, r²SCAN single point with band energies (12 atoms, 36 k-points, bands at 99 k-points): 10 s on 16 vCPUs (Intel Xeon).", "Our DFT code, r²SCAN single point with band energies, 3 runs (12 atoms): from 9 s (36 k-points, bands at 15 k-points) to 19 s (72 k-points, bands at 4 k-points) on 4 vCPUs, summing to 43 s.", "Our DFT code, HSE06 single point with band energies (12 atoms, 20 k-points, bands at 3 k-points): 81 s on 16 vCPUs (AMD EPYC).", "Our DFT code, r²SCAN DFPT Γ-point phonons, permittivity and Born charges with their ground state (12 atoms, 36 k-points, further k-points of its own for the field's response): 29 s on 16 vCPUs (AMD EPYC).", "pydefect, finite-size charge corrections, 16 runs: 2 to 5 s each on 4 vCPUs, summing to 53 s.", "Its runs, timed or not, include those on the perfect crystal, and the semilocal search for the defect's structures."]}}